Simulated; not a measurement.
{"formula": "NaCoO2", "space_group": "P6_3/mmc", "property": "dielectric response", "method": {"name": "r²SCAN+U (U = 2.3 eV on Co) perturbation theory, at 0 K", "program": "dft", "known_error": "In our tests against measurements, in r²SCAN without a U, electronic permittivities under 5, in transition metals' compounds, were typically 10% off (4 crystals), and static ones under 20 were 4% off (85, mostly measured at room temperature)."}, "notes": ["The indices and the reflectance, at normal incidence, hold well below the gap and above the vibrations, and the polarisability is by Clausius and Mossotti's relation. A single permittivity is a mean over directions, and the single index and the reflectance follow from the mean electronic permittivity. The principal indices are listed lowest first, and the birefringence is their spread.", "Tensors have x along a and y in the plane of a and b, and a Born tensor is that of the atom at its site's listed position, with a row for each direction of the field.", "The listed frequencies are harmonic, at Γ and transverse, with each degenerate set given once. Stability away from Γ wasn't calculated.", "The remaining notes are on the crystal's structure and ground state.", "A real form can lie above another if it is made at high pressure or temperature. DFT can also misrank two forms, as r²SCAN puts rutile above anatase, and hcp Co above bcc.", "In a compound of low-spin Fe, Co or Ni without moments, the gap in r²SCAN+U can be too wide as well as too narrow."], "values": {"static_permittivity": 7.96, "electronic_permittivity": 4.86, "ionic_permittivity": 3.1, "refractive_index": 2.21, "principal_refractive_indices": [1.795, 2.384, 2.384], "birefringence": 0.589, "reflectance_below_the_gap": 0.141, "electronic_polarisability_Å3_per_formula_unit": 5.03, "static_permittivity_tensor": [[9.23, 0, 0], [0, 9.23, 0], [0, 0, 5.43]], "electronic_permittivity_tensor": [[5.69, 0, 0], [0, 5.69, 0], [0, 0, 3.22]], "born_charges_e": [{"site": "Na", "mean": 1.13, "tensor": [[0.95, 0, 0], [0, 0.95, 0], [0, 0, 1.51]]}, {"site": "Co", "mean": 2.28, "tensor": [[3.01, 0, 0], [0, 3.01, 0], [0, 0, 0.8]]}, {"site": "O", "mean": -1.71, "tensor": [[-1.98, 0, 0], [0, -1.98, 0], [0, 0, -1.16]]}], "infrared_active_frequencies_cm-1": [197, 308, 554, 613], "permittivity_that_each_adds": [0.47, 0.55, 1.89, 0.18], "other_optical_frequencies_cm-1": [85, 172, 173, 307, 501, 506, 550, 606, 619, 666], "highest_polar_longitudinal_frequency_cm-1": 680}, "measured": ["Measured on NaCoO2 (R-3m): highest zone-centre phonon 586 cm⁻¹ (powder, Raman scattering).", "Measured on NaCoO2 (alpha, three-layer hexagonal cell, R-3m): highest zone-centre phonon 586.4 cm⁻¹ (powder, 300 K, Raman)."], "structure": {"cell": {"a": 2.874, "c": 10.458}, "sites": [["Na", "2c", "1/3", "2/3", 0.25], ["Co", "2a", 0, 0, 0], ["O", "4f", "1/3", "2/3", 0.5951]], "relaxed_in": "r²SCAN+U (U = 2.3 eV on Co)", "starting_structure": "a calculated one from the Materials Project"}, "ground_state": {"method": "r²SCAN+U", "program": "dft", "energy_above_hull_meV_per_atom": 13, "magnetic_order": "none"}, "notes_on_the_results": {"notes": ["Of the 3.10 that the ions add to the mean permittivity, 1.89 comes from the vibration at 554 cm⁻¹ (kinetic energy 68% O and 31% Co), 0.55 from that at 308 cm⁻¹ (80% Na and 14% Co) and 0.47 from that at 197 cm⁻¹ (79% Na and 17% Co). The polar vibrations' mean frequency, weighted by what each adds and taken over inverse squares, is 355 cm⁻¹.", "The lowest optical vibration's kinetic energy is 68% Co and 32% O, and the highest one's 71% O and 29% Co.", "The structure's symmetry forbids piezoelectricity.", "The remaining notes are on the crystal's structure and ground state.", "The crystal lies 13 meV per atom above another structure of this formula, one from the Materials Project in space group R-3m."]}, "run_times": {"this_property": ["r²SCAN+U DFPT Γ-point phonons, permittivity and Born charges with their ground state (8 atoms, 300 k-points, further k-points of its own for the field's response): 30 s on 16 vCPUs (Intel Xeon)."]}}